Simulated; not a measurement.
{"formula": "Ti3Rh2Ir", "space_group": "P4/mmm", "property": "magnetic moments under pressure", "method": {"name": "r²SCAN, from cells of slightly less and more volume with the shape and atoms relaxed, at 0 K", "program": "dft", "known_error": "In our tests of r²SCAN on three strongly magnetic metals, the net moment's fall with pressure was within 12% of the measured one in two of them, but three times too small in YFe₂, and in 29 crystals whose d ln m/d ln V was 1 or more, another meta-GGA found no magnetic order in half, and typically differed by a factor of two in the rest."}, "notes": ["The values leave out spin–orbit coupling."], "caution": "The crystal's structure or ground state is in some doubt; see the notes after the results.", "values": {"log_moment_slope_with_log_volume": 3.42, "hydrostatic_bulk_modulus_GPa": 210}, "structure": {"cell": {"a": 2.939, "c": 10.27}, "sites": [["Ti", "1a", 0, 0, 0], ["Ti", "2g", 0, 0, 0.3331], ["Rh", "2h", 0.5, 0.5, 0.1734], ["Ir", "1d", 0.5, 0.5, 0.5]], "relaxed_in": "r²SCAN", "starting_structure": "a calculated one from the Alexandria database"}, "ground_state": {"method": "r²SCAN", "program": "dft", "energy_above_hull_meV_per_atom": 24, "magnetic_order": "antiferromagnetic", "kind_of_order_is_decided_in_this_method": false}, "notes_on_the_results": {"notes": ["With 2% less and more volume (steps of 0.02 in ln V), and the shape and atoms relaxed, in the same magnetic order, the pressure changes by +4.42 and −3.99 GPa, which is a bulk modulus of 210 GPa. Each 1% of volume changes a by 0.34% and c by 0.32%.", "The integral of the spin density's size, which is 0.13 μB per atom, changes by −6.05% when squeezed and by +7.64% when stretched, so d ln m/d ln V is 3.42.", "The remaining notes are on the crystal's structure and ground state.", "The magnetic order is undecided, since the lowest states are too close to rank with confidence. DFT often gives a metal weak moments that the real one lacks, so this one's may not be real."]}, "run_times": {"this_property": ["r²SCAN relaxation in a fixed cell, 7 runs (12 atoms, 576 k-points, spin-polarised): from 13 s (1 step) to 85 s (4 steps) on 16 vCPUs, summing to 3.9 min."]}}